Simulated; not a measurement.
{"formula": "MgAu4Al", "space_group": "C2/m", "property": "surface energy and work function", "of": {"face": "(2 0 -1)", "terminations": ["Au, with Al at 0.08 Å beneath it as cut", "Au, with Mg at 0.23 Å beneath it as cut"]}, "method": {"name": "r²SCAN on a slab", "program": "dft", "known_error": "In our r²SCAN tests, work functions were 0.2 eV too low on average and up to 0.7 (37 faces of 16 crystals), and five elements' mean surface energies within 21% of measurement; compounds' are untested."}, "notes": ["The surface stress is rough: in our test on one face of a metal, it went from 0.8 to 1.9 N/m with the mesh and the thickness.", "The slab's two sides differ, so its energy and stress are their means, and any pair of numbers is in the order of the terminations.", "The slab is bare and stoichiometric. A learned potential (PET-OMat) chose its cut and starting positions, from which r²SCAN relaxed it, with its middle held. A reconstruction may have been missed, and no other thickness was tried.", "The values leave out spin–orbit coupling."], "values": {"mean_surface_energy_J_per_m2": 1.12, "work_function_eV": [4.88, 4.68], "mean_tensile_surface_stress_averaged_over_directions_N_per_m": 2.5, "outer_atoms_move_out_from_slab_middle_A": [{"Au": -0.06}, {"Au": -0.02}]}, "structure": {"cell": {"a": 9.701, "b": 3.276, "c": 6.841, "beta": 110.85}, "sites": [["Mg", "2a", 0, 0, 0], ["Au", "4i", 0.3316, 0, 0.1819], ["Au", "4i", 0.3547, 0, 0.6596], ["Al", "2c", 0, 0, 0.5]], "relaxed_in": "r²SCAN", "starting_structure": "a guess, made by putting other elements into another crystal's structure, and relaxing or resizing it with learned potentials", "slab": {"atoms": 18, "thickness_A": 13.6, "surface_cell": {"a": 3.28, "b": 7.03, "gamma": 76.5}}}, "ground_state": {"method": "r²SCAN", "program": "dft", "energy_above_hull_meV_per_atom": 7, "magnetic_order": "none"}, "notes_on_the_results": {"notes": ["The cut breaks 17.9 Au–Au (2.84 to 3.19 Å), 13.4 Au–Al (2.64 to 3.22 Å) and 13.4 Mg–Au (2.89 to 3.01 Å) bonds per nm², for the two new faces together.", "Another cut of this face gives 1.18 J/m², as the mean of its two sides."]}, "run_times": {"this_property": ["The learned potential PET-OMat, first guess at the structure, which DFT may not use (6 atoms): 9 s on 4 vCPUs (AMD EPYC).", "The learned potential PET-OMat, screening and relaxations of candidate slabs, 3 runs (at most 112 atoms): from 35 s (1 face) to 5.5 min (15 faces) on 16 vCPUs (AMD EPYC), summing to 6.9 min.", "r²SCAN relaxation in a fixed cell, 4 runs (cell with vacuum, 5 steps): from 85 s (30 atoms, 40 k-points) to 3.0 min (36 atoms, 33 k-points) on 16 vCPUs (Intel Xeon), summing to 7.3 min.", "r²SCAN single point, 8 runs: from 15 s (6 atoms, 2,156 k-points) to 2.1 min (36 atoms, 68 k-points, cell with vacuum) on 16 vCPUs, summing to 7.7 min.", "Together these used 5.8 vCPU-hours.", "These runs were for 4 cuts of its faces together."]}}